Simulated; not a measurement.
{"formula": "Ag2GeSeS2", "space_group": "Cmc2_1", "property": "piezoelectric response", "method": {"name": "r²SCAN, from the Berry phases and stresses of strained cells, the Born charges and the vibrations at Γ, at 0 K", "program": "dft", "known_error": "In our tests of r²SCAN on three crystals like wurtzite, d₃₃ was 2 to 20% from the measured one, and a soft crystal's coefficients, or those whose electrons' and atoms' parts largely cancel, can be much further off."}, "notes": ["The coefficients are the independent ones of one domain, in Voigt's notation, with x along a and y in the plane of a and b. e is for a held strain, and d for a free crystal.", "The remaining notes are on the crystal's structure and ground state.", "r²SCAN puts Cu's and Ag's filled d levels too high, so such a compound's gap is typically 0.6 to 1.1 eV too narrow, and can close."], "caution": "Some of these results are doubtful; see the notes after them.", "values": {"largest_longitudinal_e_C_per_m2": null, "largest_longitudinal_d_pC_per_N": null, "largest_shear_d_pC_per_N": null, "size_of_hydrostatic_d_pC_per_N": null, "largest_longitudinal_g_mV_m_per_N": null, "largest_thickness_coupling_k2_percent": null, "largest_shear_thickness_coupling_k2_percent": null, "largest_clamped_film_e31f_C_per_m2": null, "largest_harvesting_figure_GPa": null, "e_C_per_m2": null, "d_pC_per_N": null}, "structure": {"cell": {"a": 11.934, "b": 7.116, "c": 6.653}, "sites": [["Ag", "8b", 0.1677, 0.1425, 0], ["Ge", "4a", 0, 0.3343, 0.4588], ["Se", "4a", 0, 0.3472, 0.8301], ["S", "8b", 0.1555, 0.1912, 0.3757]], "relaxed_in": "r²SCAN", "starting_structure": "a calculated one, made by putting other elements into a structure from the Materials Project or the Crystallography Open Database and relaxing it with the learned potential PET-OMat"}, "ground_state": {"method": "r²SCAN", "program": "dft", "energy_above_hull_meV_per_atom": 8, "magnetic_order": "none"}, "notes_on_the_results": {"notes": ["The numbers that follow are only as calculated, and are too unsure to count as results. The response to a field didn't converge with the k-points. The DFT code puts the error of ε∞ at 1.", "Piezoelectric stress coefficients, with x along a and y in the plane of a and b: e₁₅ = −0.12, e₂₄ = −0.17, e₃₁ = −0.19, e₃₂ = −0.19 and e₃₃ = 0.05 C/m². Strain coefficients, for a free crystal, as calculated but too unsure to count: d₁₅ = −8.9, d₂₄ = −13.9, d₃₁ = −3.0, d₃₂ = −2.8 and d₃₃ = 3.7 pC/N.", "Elastic constants, with the atoms free and no field: C₁₁ = 68.3, C₁₂ = 47.1, C₁₃ = 41.2, C₂₂ = 75.7, C₂₃ = 45.8, C₃₃ = 83.2, C₄₄ = 12.4, C₅₅ = 13.2 and C₆₆ = 13.0 GPa.", "The longitudinal e is largest in size along (x, y, z) = (0.00, 0.83, 0.55), at −0.20 C/m². Of that, +0.27 comes from the electrons with the atoms held, and −0.47 from the atoms' shifts.", "A plate's most nearly longitudinal thickness vibration has a coupling k² of up to 0.5%, with the plate's normal along (x, y, z) = (0.00, 0.84, 0.54). Along it, the static permittivity with the cell held is 11.0, and the stiffness against stretching is 74 GPa. A shear thickness vibration's k² is up to 2.5%, with the normal along b.", "In a film that its substrate holds in the plane, the transverse coefficient e₃₁,f, which is the charge on its faces for a stretch in the plane, is up to 0.26 C/m² in size, with the film's normal along (x, y, z) = (0.00, 0.89, 0.46). The harvesting figure e₃₁,f²/ε is up to 0.7 GPa, with the normal along (x, y, z) = (0.00, 0.89, 0.45), where the film's relative permittivity is 10.9.", "In size, the largest longitudinal d is 5.8 pC/N, along (x, y, z) = (0.00, 0.85, 0.52). The largest voltage coefficient g of a plate with electrodes on its faces, which is d over the free crystal's permittivity, both along its normal, is 58.8 mV m/N, along (x, y, z) = (0.00, 0.86, 0.51). The largest shear coefficient of any cut is 13.9 pC/N in size, with the field along b, and the shear in a plane that contains the field. The hydrostatic coefficient, which is the polarisation that an equal pressure on all sides gives, is 2.2 pC/N in size. For a field along the polar axis, in whichever sense gives the larger result, the least of the three principal strain coefficients is −3.0 pC/N."]}, "run_times": {"this_property": ["r²SCAN DFPT Γ-point phonons, permittivity and Born charges with their ground state (12 atoms, 96 k-points, 1,024-point k-mesh for the field's response in a reduced basis): 8.5 min on 16 vCPUs (AMD EPYC).", "r²SCAN DFPT permittivity and Born charges with their ground state (12 atoms, 300 k-points, 2,160-point k-mesh for the field's response in a reduced basis): 8.7 min on 16 vCPUs (AMD EPYC).", "r²SCAN single point with Berry-phase polarisation, 7 runs (12 atoms, 7×7×7 k-mesh): 36 s to 2.4 min each on 16 vCPUs (AMD EPYC), summing to 7.1 min.", "Together these used 6.5 vCPU-hours."]}}